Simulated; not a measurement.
{"formula": "AgZn3Al", "space_group": "Cm", "property": "orbital make-up of the electronic states", "method": {"name": "r²SCAN, with Löwdin's projections of the states", "program": "our DFT code", "known_error": "In our tests on 61 crystals, our DFT code and VASP agreed within 0.05 eV on a centre and 1 point on a share nine times in ten, but another choice of orbitals often changes a share by 10 to 60% of itself, and typically moves a centre by 0.1 eV, or by 0.3 for an early metal's d and 0.7 for a metal's p."}, "notes": ["Our DFT code projects the states on free atoms' orbitals, made orthogonal by Löwdin's method, and our own script averages over energy, so counts and shares are approximate.", "A shell's centre is the mean energy of the middle 80% of its filled states, over all its element's atoms, and its marks are the means around their 10% and 90% points. Its count includes its share of the bonds, so a formally empty shell has one too.", "In our tests against measurement (in arXiv:1505.05245 and arXiv:2007.11150), r²SCAN put the d states of Zn and Cd 1.6 to 3.2 eV too high.", "Energies are from the Fermi level, and states are counted down to −12 eV, or −17 for Zn 3d and Al 3p. A shell may have gaps between its marks, so its centre is a mean and needn't be a level. Weight in a distant band can pull a mark far out, and the centre too.", "Densities of states are of both spins, and are converged to about 5%, except beside narrow peaks and in dips. Those at the Fermi level are averaged over about 0.1 eV, so beside a steep edge they take in its tail."], "caution": "Some of these results are doubtful; see the notes after them.", "structure": {"cell": {"a": 13.956, "b": 2.926, "c": 3.844, "beta": 105.03}, "sites": [["Ag", "2a", 0, 0, 0], ["Zn", "2a", 0.201, 0, 0.2031], ["Zn", "2a", 0.3971, 0, 0.3977], ["Zn", "2a", 0.6033, 0, 0.6025], ["Al", "2a", 0.7986, 0, 0.7996]], "relaxed_in": "r²SCAN", "starting_structure": "a calculated one from the Alexandria database"}, "values": {"filled_shells": {"Ag 4d": {"electrons_per_atom": 9.8, "centre_eV": -5.73, "lower_mark_eV": -7.1, "upper_mark_eV": -4.7}, "Zn 3d": {"electrons_per_atom": 10.0, "centre_eV": -8.0, "lower_mark_eV": -8.5, "upper_mark_eV": -7.4}, "Al 3p": {"electrons_per_atom": 3.1, "centre_eV": -4.3, "lower_mark_eV": -8.7, "upper_mark_eV": -0.8}}, "states_at_the_fermi_level_per_eV_per_atom": 0.25, "mean_states_per_eV_per_atom_in_ranges_from_the_fermi_level": {"−1.5 to 0 eV": 0.26, "−0.3 to 0 eV": 0.24, "0 to 0.3 eV": 0.25, "0 to 1.5 eV": 0.28}, "shares_at_the_fermi_level_percent": {"Al 3p": 25, "Ag 4d": 4, "Zn 3d": 2, "the rest": 69}, "states_at_the_fermi_level_per_eV_per_atom_of_its_element": {"Ag 4d": 0.046, "Zn 3d": 0.009, "Al 3p": 0.32}}, "ground_state": {"method": "r²SCAN", "program": "our DFT code", "energy_above_hull_meV_per_atom": 40, "magnetic_order": "none"}, "notes_on_the_results": {"notes": ["Within 1.5 eV of the Fermi level the density of states, per eV and atom and averaged over about 0.1 eV, is highest (0.32) at +0.60 eV. Within 1.5 eV of the Fermi level it is lowest (0.24) at −0.25 eV.", "The rest of the states lies in shells that aren't named, such as most elements' outer s, or in no orbital, as between the atoms. At the Fermi level it is so large that the named shells are a poor description. Most metals' empty p shells aren't projected on, so their neighbours' counts and shares take in part of that weight.", "The remaining notes are on the crystal's structure and ground state.", "The crystal's relaxation began in space group P1 with 5 atoms in the primitive cell, and ended within 0.03 Å of the higher symmetry of space group Cm."]}, "run_times": {"this_property": ["Our DFT code, r²SCAN single point with density of states (5 atoms, 1,440 k-points, 9,522-point k-mesh for the density of states): 55 s on 16 vCPUs (Intel Xeon)."]}}